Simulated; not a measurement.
{"formula": "HoCuS2", "space_group": "Pnma", "property": "band gap", "method": {"name": "HSE06, without phonons or spin–orbit coupling", "program": "our DFT code", "known_error": "In our tests on 80 compounds of Cu or Ag, HSE06 missed the measured gap by 0.35 eV on average, and was usually too narrow."}, "notes": ["HSE06's band edges were sought on its k-mesh, at points where the ground state's bands lie at or near their edges, and where its own levels pointed to a narrower gap. So a place that symmetry doesn't fix is usually taken from those bands, and is only rough.", "Real 4f levels can lie within the gap, and absorb light below it.", "Coordinates of k are in the reciprocal axes of the conventional cell.", "The remaining notes are on the crystal's structure and ground state.", "Ho is calculated as trivalent, with its 4f electrons held in the core, so their moment and levels are left out. Its PAW file is pslibrary's, regenerated with an added f projector that was set by agreement with VASP."], "structure": {"cell": {"a": 13.345, "b": 3.925, "c": 6.225}, "sites": [["Ho", "4c", 0.1342, 0.25, 0.0009], ["Cu", "4c", 0.4562, 0.25, 0.1225], ["S", "4c", 0.2965, 0.25, 0.258], ["S", "4c", 0.4606, 0.25, 0.7452]], "relaxed_in": "r²SCAN", "starting_structure": "a measured one from the Crystallography Open Database"}, "values": {"band_gap_eV": 2.63, "gap_type": "indirect", "valence_top_at": "Γ", "conduction_bottom_at": "near k = (0, 0, 0.3)", "least_direct_gap_eV": 2.7, "least_direct_gap_at": "Γ"}, "ground_state": {"method": "r²SCAN", "program": "our DFT code", "energy_above_hull_meV_per_atom": 0, "band_gap_eV": 1.88, "magnetic_order_without_4f_moments": "none"}, "run_times": {"this_property": ["Our DFT code, HSE06 single point with band energies (16 atoms, 30 k-points, bands at 6 k-points): 3.0 min on 16 vCPUs (AMD EPYC)."]}}